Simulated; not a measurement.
{"formula": "C10H6CaN4O4", "space_group": "I4_1/amd", "property": "lattice thermal conductivity", "of": {"temperature_K": 600}, "method": {"name": "the phonons' Boltzmann equation with three-phonon, four-phonon and isotope scattering, and wave-like tunnelling between branches, on forces from r²SCAN+rVV10", "program": "The DFT code, phono3py 4.13 and FourPhonon 1.3, with our own scripts for the force constants", "known_error": "In our tests near 300 K, some in PBEsol, crystals that were too anharmonic for this method or had imaginary modes came out at 0.3 to 4 times the measured value."}, "notes": ["An element's sites are numbered in the order in which the structure lists them.", "Wavevectors q are in the reciprocal axes of the conventional cell.", "The remaining notes are on the crystal's structure and ground state.", "The gap in r²SCAN+rVV10 is typically 20 to 30% too narrow, by our tests."], "caution": "Some of these results are doubtful; see the notes after them.", "structure": {"origin_choice": 2, "cell": {"a": 6.495, "c": 25.402}, "sites": [["Ca", "4a", 0, 0.75, 0.125], ["C", "8e", 0, 0.25, 0.1081], ["C", "8e", 0, 0.25, 0.168], ["C", "8e", 0, 0.25, 0.2727], ["C", "16h", 0, 0.0676, 0.2444], ["O", "16h", 0, 0.0782, 0.0857], ["N", "16h", 0, 0.0668, 0.1917], ["H", "8e", 0, 0.25, 0.3153], ["H", "16h", 0, 0.0802, 0.7358]], "relaxed_in": "r²SCAN+rVV10", "starting_structure": "a measured one from the Crystallography Open Database"}, "values": {"conductivity_W_per_m_K": null}, "ground_state": {"method": "r²SCAN+rVV10", "program": "dft", "energy_above_hull_meV_per_atom": 218, "magnetic_order": "none"}, "notes_on_the_results": {"notes": ["The conductivity isn't settled, since the calculation gives its phonons a mean width of 30.8% of their frequencies, counting none as over 100%, which is too wide for the method, whose limit is 8%. That width may be the method's error, since the crystal has stiff bonds, with phonons up to 3192 cm⁻¹, and where such bonds swing, as in a molecular ion, this method can overstate four-phonon scattering. Without four-phonon scattering, whose calculated rates are unsure once they are so high, the mean width would be 6.3%. The fitted force constants give no imaginary phonon.", "Much of the heat would pass by tunnelling between modes, which this method overestimates in a crystal of weakly bound layers, chains or molecules. The solution itself came to 1.47 W/(m K), as a mean over directions. That and the figures below may be far off, and count as no values. In our tests, crystals that were too anharmonic mostly came out at 0.4 to 0.9 times their measured conductivities, but CuI at 4 times. The force constants were fitted to the forces in 28 randomly displaced supercells, with Born charges found by perturbation theory with r²SCAN.", "By direction, the solution came to 1.30 W/(m K) in the plane of a and b, and 1.82 along c. The lowest isn't settled, since much of it is tunnelling between modes, which this method overestimates across weakly bound layers or chains.", "The heat capacity is 2.61 MJ/(m³ K). In displacements as large as classical thermal motion's, the cubic forces are 17% of the harmonic ones. The strongest bonds set that figure, which says little of a loosely held atom. Over all the modes, most of which carry little heat, the phonons' widths are on average 30.8% of their frequencies, and would be 6.3% without four-phonon scattering. Four-phonon collisions make 39% of the scattering of those that carry the heat.", "Half of the heat is carried by phonons below 61 cm⁻¹, and nine tenths below 264, in a spectrum that reaches 3192 and whose widest gap runs from 1673 to 3173. Half is carried by free paths of over 1.3 nm, in modes that hold 0.87% of the heat capacity. Half is carried by phonons that are faster than 2.4 km/s, and half by those that live longer than 0.63 ps. These medians follow whichever modes still carry the heat, so more scattering can raise them.", "By frequency, in steps of 100 cm⁻¹ from zero, the shares of the heat are 73, 12, 7, 1, 1, 0, 1 and 4%, with 3% above 800. By branch, counted from the lowest at each wavevector, the first 6 carry 12, 11, 7, 3, 20 and 5%, and the other 144 together 42%.", "These are the 8 modes with the largest shares of the heat on this mesh of 150 wavevectors, each with its number of equivalent wavevectors, its frequency, speed and lifetime, and their joint share: branch 5 at q = (1/5, 0, 1/3), ×8, 61 cm⁻¹, 4.1 km/s, 1.0 ps, 9.3%; branch 5 at q = (1/5, 0, 0), ×4, 60 cm⁻¹, 4.3 km/s, 1.4 ps, 8.3%; branch 3 at q = (0, 0, 1/3), ×2, 23 cm⁻¹, 5.2 km/s, 3.9 ps, 4.9%; branch 2 at q = (1/5, 0, 1/3), ×8, 31 cm⁻¹, 3.4 km/s, 0.63 ps, 4.0%; branch 1 at q = (1/5, 1/5, 1/3), ×8, 36 cm⁻¹, 2.7 km/s, 1.2 ps, 3.6%; branch 2 at q = (1/5, 0, 0), ×4, 23 cm⁻¹, 2.6 km/s, 1.6 ps, 3.4%; branch 7 at q = (2/5, 1/5, 2/3), ×16, 77 cm⁻¹, 2.8 km/s, 0.47 ps, 2.2%; branch 1 at q = (1/5, 1/5, 0), ×4, 30 cm⁻¹, 2.1 km/s, 1.7 ps, 1.8%. The modes nearest Γ also stand for the longer waves that the mesh misses, so their shares, and those of the lowest frequencies, depend on the mesh. The four-phonon rates are sampled at random, so the lifetime and share of a mode that is scattered mostly that way can be far off.", "It would be 15% higher without four-phonon scattering, the same with one isotope of each element, and the same by relaxation times. Tunnelling between modes gives 90% of it, or 1.3 W/(m K), which is left out of the shares of the heat above. In grains of 100 nm, whose walls scatter every phonon, it is 1.47 W/(m K), or 100% as much. That includes 1.3 W/(m K) of tunnelling, which was calculated again with the walls' scattering added to the modes' widths. Of the heat in those grains, tunnelling aside, half is carried below 61 cm⁻¹ and nine tenths below 265, and the lowest three branches carry 30%. Tunnelling isn't calculated again for the mean values without four-phonon scattering and with one isotope of each element, but is held at 1.3 W/(m K).", "By the fitted force constants, the lowest optical mode at Γ is 46 cm⁻¹, moving the atoms mostly perpendicular to c, with 70% of its kinetic energy on C (37% on C4 and 29% on C3) and 11% on N; and the lowest mode of the waves that double the cell, at the zone-boundary point q = (0, 0, 1), is 19 cm⁻¹, moving the atoms mostly perpendicular to c, with 38% of its kinetic energy on C (14% on C4), 28% on O, 17% on N and 15% on Ca. Under 40 cm⁻¹ the fit can be off by tens of cm⁻¹, and can hide a weak instability. A mode can be low because its atoms are heavy, so these shares needn't show which atom is held most loosely.", "At 600 K its phonons are strongly damped. Heat then also shifts their frequencies, which is left out, and can change the value by a third or more. The widths and the four-phonon share may be too high, and the conductivity too low, since the crystal has stiff bonds, with phonons up to 3192 cm⁻¹, and where such bonds swing, as in a molecular ion, this method can overstate four-phonon scattering. Hydrogen's zero-point motion is large, and its effect on the force constants is left out. In our test, r²SCAN gave LiH 1.5 times its measured conductivity, and NaH 3 times a pressed pellet's.", "In its harmonic spectrum, by frozen waves, a mode at Γ or on the zone's boundary is too soft, beside the calculation's noise, to be sure of its frequency or that it's real."]}, "run_times": {"this_property": ["Drawing of randomly displaced supercells: 4 s on 4 vCPUs (AMD EPYC).", "r²SCAN+rVV10 single point, 32 runs: from 10 s (150 atoms, 2 k-points) to 54 s (250 atoms, 6 k-points) on 16 vCPUs, summing to 9.7 min.", "r²SCAN DFPT permittivity and Born charges with their ground state (50 atoms, 25 k-points, further k-points of its own for the field's response): 19 s on 16 vCPUs (AMD EPYC).", "phono3py and FourPhonon, phonon Boltzmann transport with three-phonon scattering and randomly sampled four-phonon processes, after a fit of force constants to given forces (50 atoms, 150 three-phonon q-points): 12 min on 16 vCPUs (AMD EPYC).", "Together these used 5.9 vCPU-hours."]}}